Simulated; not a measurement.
{"formula": "Co2FeGe", "space_group": "Fm-3m", "property": "relaxed structure and ground state", "method": {"name": "PBE", "program": "dft", "in_general": "The crystal is relaxed with density functional theory in a plane-wave PAW code, using PBE, a GGA functional, with spin. DFT starts from a learned potential's guess (PET-MAD or PET-OMat) where that lies near the starting structure, and from the starting structure too where the guess goes far. A few collinear magnetic orders are tried wherever a moment survives, and the relaxation keeps the starting symmetry unless such an order lowers it. All this is at 0 K, for perfectly ordered crystals, without zero-point energy, spin–orbit coupling, a Hubbard U or long-range dispersion forces."}, "values": {"volume_Å3_per_atom": 11.81, "density_g_per_cm3": 8.66, "formation_energy_eV_per_atom": -0.155, "band_gap_eV": 0.0, "magnetic_order": "ferromagnetic", "net_spin_moment_μB_per_formula_unit": 5.63, "largest_atomic_spin_moment_μB": 2.86}, "structure": {"cell": {"a": 5.738}, "sites": [["Co", "8c", 0.25, 0.25, 0.25], ["Fe", "4a", 0, 0, 0], ["Ge", "4b", 0.5, 0.5, 0.5]], "relaxed_in": "PBE", "starting_structure": "a calculated one from the Materials Project", "before_relaxation": {"space_group": "Fm-3m", "cell": {"a": 5.703}, "sites": [["Co", "8c", 0.25, 0.25, 0.25], ["Fe", "4a", 0, 0, 0], ["Ge", "4b", 0.5, 0.5, 0.5]]}}, "notes_on_the_results": {"notes": ["Relaxed Co₂FeGe: space group Fm-3m, 4 atoms in the primitive cell, 11.81 Å³ per atom, 8.66 g/cm³", "Neighbours: Co has 4 Ge at 2.48 Å, 4 Fe at 2.48 Å and 6 Co at 2.87 Å. Fe has 8 Co at 2.48 Å and 6 Ge at 2.87 Å. Ge has 8 Co at 2.48 Å and 6 Fe at 2.87 Å.", "Formation energy: −0.155 eV per atom, from ferromagnetic hcp Co (space group P6_3/mmc), ferromagnetic bcc Fe (space group Im-3m) and Ge (space group Fd-3m).", "Magnetism: ferromagnetic, with a net moment of 5.63 μB per formula unit (μ₀M = 1.389 T). The moments within atomic spheres, whose radii are about 0.4 of each atom's shortest bond and so grow with it, are Co 1.40, Fe 2.86 μB.", "This is the lowest state found from nine collinear starts. On the structure relaxed from parallel spins, rougher runs with fewer k-points give the states these energies in meV per Co or Fe atom, by the share of pairs that are opposed: parallel, 0; 1/4 of Co–Fe at 2.48 Å and 1/3 of Co–Co at 2.87 Å (1.1 μB on Co), +83; 1/4 of Co–Fe at 2.48 Å and half of Co–Co at 2.87 Å (1.0 μB on Co), +96. With each relaxed and with the full k-points, the best other state of short period lies 88 meV per Co or Fe atom higher. An order that turns over less often, as with two layers up and two down, or unevenly, as with one spin in four, lies closer to parallel spins, at +69 meV per Co or Fe atom with the full k-points, but isn't counted as the best other state. The list leaves out further states, from +139 up.", "Band gap (PBE): none, so it is a metal. The density of states at the Fermi level, averaged over about 0.1 eV, is 0.70 per eV per atom. Its spin polarisation is 47%, in favour of the minority spin."]}, "run_times": {"this_calculation": ["PBE single point, 10 runs: from 3 s (4 atoms, 6×6×6 k-mesh, spin-polarised) to 13 s (16 atoms, 216 k-points, spin-polarised, light settings) on 4 vCPUs, summing to 69 s.", "PBE single point (16 atoms, 480 k-points, spin-polarised): 9 s on 16 vCPUs (AMD EPYC).", "PBE relaxation, 2 runs (4 atoms, spin-polarised, 5 steps): 4 s (9×9×9 k-mesh) and 10 s (16×16×16 k-mesh) on 4 vCPUs (AMD EPYC).", "PBE relaxation, 4 runs (spin-polarised): from 5 s (8 atoms, 500 k-points, 7 steps) to 16 s (16 atoms, 210 k-points, 8 steps) on 16 vCPUs, summing to 38 s.", "PBE single point, 3 runs (spin-polarised, light settings): from 4 s (4 atoms, 9×9×9 k-mesh) to 8 s (8 atoms, 432 k-points) on 4 vCPUs (AMD EPYC), summing to 20 s.", "PBE single point with band energies (4 atoms, 16×16×16 k-mesh, bands at 145 k-points, spin-polarised): 6 s on 4 vCPUs (AMD EPYC).", "Together these used 20 vCPU-minutes."]}}